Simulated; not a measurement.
{"formula": "Ti4C2SeS", "space_group": "P-6m2", "property": "optical response and colour of a metal", "method": {"name": "r²SCAN", "program": "dft", "known_error": "In our tests on 21 metals, its reflectance near 633 nm missed the measured one by 4 percentage points in the median, but by 19 to 28 in copper, TiN and AuAl₂, and in an earlier test by 38 in VN."}, "notes": ["The spectrum is that of independent particles, without local fields or spin–orbit coupling. The free electrons' damping isn't calculated, but taken as 0.1 eV. The transitions between bands are smeared by 0.1 eV, and their lifetimes, which would smooth peaks and dips, are left out.", "A reflectance is a flat surface's at normal incidence, and the colour is that of its mirror reflection in daylight. They and ε are means over polarisations. The film is free-standing and has that mean ε, and the sunlight is AM1.5G. The sphere is far smaller than the wavelength, and a value for a range is a mean over photon energy. The dip is the lowest clear local minimum from 390 to 750 nm, and its place is only rough.", "The lowest plasmon is taken as the first energy at which ε₁ rises through zero with an ε₂ under 2, or under 5 if that zero is sharp. The strongest peak of energy loss can lie far higher. Over 8 eV ε₁ often grazes zero, so the plasmon can be many eV wide, and another zero could have counted. Its energy hasn't been tested against measurement."], "values": {"unscreened_plasma_energy_of_free_electrons_eV": 2.55, "least_unscreened_plasma_energy_over_polarisations_eV": 2.26, "polarisation_of_plasmon_and_onset": "across c", "lowest_plasmon_eV": 9.21, "interband_onset_eV": null, "reflectance_percent": {"450 nm": 34, "550 nm": 42, "633 nm": 48, "650 nm": 49}, "permittivity_at_633_nm": {"ε1": 0.86, "ε2": 13}, "dip_in_reflectance": {"wavelength_nm": 440, "reflectance_percent": 33}, "interband_ε2": {"0.5 eV": 58, "0.75 eV": 47, "1 eV": 38, "1.25 eV": 28, "1.5 eV": 17, "2 eV": 13, "3 eV": 9.3, "5 eV": 13}, "colour_CIELAB": {"L*": 71, "a*": 3, "b*": 10, "C*": 11}, "sunlight_absorbed_by_an_opaque_piece_percent": 48, "daylight_through_a_10_nm_film_percent": 36, "width_of_hyperbolic_range_eV": 0.0, "absorption_of_a_small_sphere_in_water_um2_per_um3": {"400 to 700 nm": 18, "700 to 1350 nm": 6.5}, "mean_interband_ε2_from_800_to_2500_nm": 36}, "structure": {"cell": {"a": 3.233, "c": 11.431}, "sites": [["Ti", "2g", 0, 0, 0.3522], ["Ti", "2h", "1/3", "2/3", 0.1601], ["C", "2i", "2/3", "1/3", 0.2556], ["Se", "1a", 0, 0, 0], ["S", "1d", "1/3", "2/3", 0.5]], "relaxed_in": "r²SCAN", "starting_structure": "a calculated one from the Open Quantum Materials Database"}, "ground_state": {"method": "r²SCAN", "program": "dft", "energy_above_hull_meV_per_atom": 3, "magnetic_order": "none"}, "notes_on_the_results": {"notes": ["The free electrons' plasma energy is 2.55 eV (2.7 across c and 2.3 along c). The plasmon is given for light polarised across c, where the crystal conducts best. That polarisation's ε₁ first rises through zero at 2.23 eV, but with an ε₂ of 8.7 that is too damped to count as a plasmon. The lowest zero that is sharp, or has little loss, is the plasmon at 9.21 eV.", "Up to 8 eV, the mean ε₂ of the transitions between bands has a local peak of 14 at 4.9 eV. For light polarised across c, the ε₂ of the transitions between bands is already over 1 at 0.3 eV, the lowest energy that is looked at, so no onset is given. A clear window, in which it stays under 1 just above the plasmon, is looked for only where the plasmon lies under 5 eV.", "At 633 nm, by axis, ε is −2.4 + 11i across c and 7.4 + 18i along c.", "Between 0.5 and 5 eV, a small sphere of it in water absorbs with its most prominent peak at 2.44 eV, where its cross-section for each volume is 20 μm² per μm³ and ε is 1.5 + 7.6i for the polarisation that absorbs most. By 5 eV that cross-section has risen further, to 36. The sphere's plasmon needs ε₁ near −3.5 and a small ε₂.", "From 0.37 eV to 2.22 eV, ε₁ is negative for one polarisation and positive for another, and that is the widest of several such stretches. But to count as hyperbolic it has to be larger in size than ε₂ in both, and no such range is 0.05 eV wide. Within that stretch it comes nearest at 1.65 eV, where ε is −5.2 + 13i across c and 6.8 + 17i along c."]}, "run_times": {"this_property": ["r²SCAN single point with independent-particle optics (8 atoms, 676 k-points, 94 bands, k·p interpolation between the k-points): 57 s on 4 vCPUs (AMD EPYC)."]}}